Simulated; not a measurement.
{"formula": "SrAgP", "space_group": "P6_3/mmc", "property": "point defect", "of": {"defect": "Sr vacancy"}, "method": {"name": "r²SCAN supercell at one k-point, searched from several starting structures in PBEsol, corrected for its size, and set against HSE06's band edges", "program": "VASP 6.6.1, with our DFT code for the band edges and the permittivity, and pydefect 0.10.1 for the correction", "known_error": "This sort of defect wasn't checked systematically, but donors' levels deeper than 0.1 eV were 0.4 eV from measured ones on average, and anion vacancies' 0.6 eV; formation energies were 0.5 eV off for Schottky and Frenkel pairs, nearly all in halides, and a like calculation of neutral oxygen vacancies was 0.8 eV off."}, "notes": ["Charges from +2 to −2 were calculated, in a supercell of 48 atoms whose images lie 11.3 Å apart. There, at one mean-value k-point, away from Γ, VASP relaxed seven defect structures with PBEsol, and then, with r²SCAN, the best at each charge that the defect held. A relaxation stops, often at its first step in the second functional, once it is predicted to gain under 4 meV more in the first or 8 meV in the second, and that gain is counted. One that runs out of steps may have up to 50 meV left. The size correction (after Kumagai and Oba) uses a static permittivity of 20 to 24 by axis.", "At a charge of 0 or above, the vacancy's holes can bond the anions around it in many ways. So further starting structures brought those anions together, or moved one towards the empty site. The most promising new structures, if any, were also relaxed in r²SCAN, and count where it finds them clearly lower. A still lower one isn't ruled out."], "structure": {"cell": {"a": 4.407, "c": 8.321}, "sites": [["Sr", "2a", 0, 0, 0], ["Ag", "2c", "1/3", "2/3", 0.25], ["P", "2d", "1/3", "2/3", 0.75]], "relaxed_in": "r²SCAN", "starting_structure": "a measured one from the Crystallography Open Database"}, "values": {"host_band_gap_eV": 0.89, "stable_charges": [0, -1, -2], "transition_levels": [{"charges": "0/-1", "above_valence_band_eV": 0.01, "below_conduction_band_eV": 0.88, "kind": "shallow acceptor"}, {"charges": "-1/-2", "above_valence_band_eV": 0.02, "below_conduction_band_eV": 0.86, "kind": "shallow acceptor"}], "formation_energy_with_fermi_level_at_valence_band_top_eV": {"0": 1.2, "-1": 1.21, "-2": 1.23}, "formation_energy_with_fermi_level_in_mid_gap_eV": 0.34, "growth_for_these_energies": {"favours_the_defect": "most", "chemical_potentials_from_elements_at_0_K_eV": {"Sr": -2.44}, "in_equilibrium_with": ["elemental Ag", "solid SrP₃ from the Materials Project"]}, "opposite_growth": {"chemical_potentials_from_elements_at_0_K_eV": {"Sr": -0.99}, "in_equilibrium_with": ["solid SrAg₅ from the Materials Project", "solid Sr₃P₂ from the Materials Project"], "adds_to_formation_energy_eV": 1.45}}, "ground_state": {"method": "r²SCAN", "program": "our DFT code", "energy_above_hull_meV_per_atom": 0, "magnetic_order": "none"}, "notes_on_the_results": {"notes": ["Aligned by the mean electrostatic potential, HSE06's valence-band top lies 0.28 eV below r²SCAN's, and its conduction-band bottom 0.03 eV above r²SCAN's, whose gap is 0.58 eV with the supercell's settings. Unless it is said below, a deep level stays put while those edges move, so its depth changes by that edge's shift.", "The level (0/−1) is shallow: no deeper state of its hole was found by a search that began in PBEsol, and a hydrogen-like model with a calculated band mass of 0.2 free-electron masses binds it by under 0.01 eV. The level (−1/−2) is shallow: no deeper state of its hole was found by a search that began in PBEsol, and a hydrogen-like model with a calculated band mass of 0.2 free-electron masses binds it by roughly 0.024 eV.", "At a charge of −2, its 6 nearest Ag (at first 3.29 Å away) move about 0.15 Å inwards, and its 6 nearest P (at first 3.29 Å away) move about 0.1 Å outwards.", "With the Fermi level less than 0.27 eV below the conduction-band bottom its energy is below zero, so it would form until it had pushed the Fermi level back.", "The remaining notes are on the crystal's structure and ground state.", "At its size, the gap in r²SCAN is typically 20 to 40% too narrow, by our tests, and can be under half the real one."]}, "run_times": {"this_property": ["Our DFT code, r²SCAN single point (6 atoms, 75 k-points): 5 s on 4 vCPUs (AMD EPYC).", "Our DFT code, HSE06 single point with band energies (6 atoms, 144 k-points, bands at 1 k-point): 20 s on 16 vCPUs (AMD EPYC).", "Our DFT code, r²SCAN single point with band energies (6 atoms, 196 k-points, bands at 4 k-points): 8 s on 4 vCPUs (AMD EPYC).", "Our DFT code, r²SCAN DFPT Γ-point phonons, permittivity and Born charges with their ground state (6 atoms, 405 k-points, further k-points of its own for the field's response): 49 s on 16 vCPUs (AMD EPYC).", "pydefect, finite-size charge corrections, 5 runs: 2 to 3 s each on 4 vCPUs, summing to 11 s.", "Its runs, timed or not, include those on the perfect crystal, and any on an element, but not those behind its hull of competing phases."]}}